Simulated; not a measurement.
{"material": "amorphous Zr₅₂Hf₂₇Sr₂₁ oxynitride with 16% N", "family": "amorphous high-κ oxides", "design": {"base": "Zr", "second": "Sr", "second_percent": 21, "third": "Hf", "third_percent": 27, "fourth": null, "fourth_percent": 0, "nitrogen": 16}, "nominal_atomic_percent": {"Hf": 10.16, "N": 9.98, "O": 52.39, "Sr": 7.9, "Zr": 19.57}, "method": "One cell of this glass, which learned potentials quenched from the melt and DFT then relaxed. One cell's values scatter about the glass's. Springs kept the hot anions from pairing. So fast a quench leaves more disorder than a real glass has, and the composition may really crystallise or unmix. VASP then calculated the cells in r²SCAN+rVV10 at one k-point, without spin. A cell counts as relaxed if no force is over 0.15 eV/Å. A learned potential proposes how the ions follow a strain or a field, and directions in which it slides are pinned. That can leave one cell's modulus a fifth too high. The moduli are Voigt's averages, an upper bound. Neighbours are counted within 1.32 times the cation's usual distance to its three nearest anions, and their means are over the cations. The mean bond length averages each kind of bond's median. The formation energy is from the elements' crystals and molecules, whose runs had their own cutoff and k-meshes, with no correction. The electrons' responses are plain r²SCAN's. The spectrum is of independent electrons on a finer mesh, with the empty bands raised by HSE06's shift. Tauc's line is fitted where α is 30,000 to 200,000 per cm, and no gap is given where it ends well below the cells' lowest transitions. The index is at 633 nm, from ε∞ in a finite field, with that spectrum's dispersion.", "check_against_measurements": {"summary": "Against measurements on dense films and bulk glasses of oxides and oxynitrides, this method's mean error, and its root-mean-square error in a change, were: density 1% low and 5% (45 cases); Young's modulus 18% low and 21% (29 cases); index 1% high and 3% (34 cases); dielectric constant κ 3% low and 37% (76 cases); Tauc gap 13% low and 23% (31 cases, and 1 with no value). Over amorphous materials of all sorts, they were 1% high and 2% for 50 bond lengths, and 1% high and 13% for 53 coordination numbers. No formation energy or thermal conductivity was compared.", "properties": {"density": {"bar": "met", "least_change_taken_as_resolved": "12%"}, "Young's modulus": {"bar": "missed, with an error in a change of 21% (23% among films), against a bar of 11% and 64% for predicting no change", "least_change_taken_as_resolved": "26%"}, "refractive index": {"bar": "missed, with an error in a change of 4.1% among films, against a bar of 3.5% and 19% for predicting no change", "least_change_taken_as_resolved": "7%"}, "dielectric constant κ": {"bar": "missed, with an error in a change of 37% (45% among films), against a bar of 15% and 90% for predicting no change", "least_change_taken_as_resolved": "57%"}, "Tauc gap": {"bar": "missed, with an error in a change of 23%, against a bar of 9% and 39% for predicting no change", "least_change_taken_as_resolved": "26%"}, "mean bond length": {"bar": "missed, with an error in a change of 2.7% among films, against a bar of 2% and 22% for predicting no change", "least_change_taken_as_resolved": "4%"}, "mean coordination number": {"bar": "missed, with an error in a change of 13% (15% among films), against a bar of 10% and 69% for predicting no change", "least_change_taken_as_resolved": "17%"}}}, "known_limit": "In the comparison with measurements, five of nine films with much La or Zr had a calculated κ of 1.6 to 1.8 times the measured one, though two of LaLuO₃ had a third too little. So a rise in κ that comes from adding either may not be real.", "atoms_in_the_cell": {"Hf": 11, "N": 10, "O": 53, "Sr": 8, "Zr": 19}, "density_g_per_cm3": 6.268, "youngs_modulus_gpa": 111.715, "mean_coordination": 6.184, "mean_bond_length_angstrom": 2.239, "formation_energy_ev_per_atom": -3.264, "static_dielectric_constant": 19.004, "refractive_index": 2.153, "tauc_gap_ev": 3.973, "bulk_modulus_gpa": 108.296, "shear_modulus_gpa": 42.059, "electronic_dielectric_constant": 4.434, "hse06_gap_between_levels_at_gamma_ev": 4.138, "failures": [], "structure_from_the_learned_potential": {"cubic_cell_side_angstrom": 11.274, "positions_angstrom": {"Hf": [[7.411, 3.621, 8.799], [10.209, 4.649, 10.059], [6.577, 1.406, 2.03], [3.627, 1.348, 1.23], [7.281, 4.84, 5.607], [4.412, 9.178, 10.437], [10.525, 4.515, 3.512], [2.5, 6.436, 1.688], [5.533, 7.644, 1.916], [3.948, 3.671, 3.471], [4.962, 0.978, 9.755]], "N": [[0.713, 5.25, 2.209], [3.605, 2.44, 10.761], [3.225, 5.713, 6.074], [5.115, 2.93, 2.11], [2.446, 2.527, 2.687], [5.558, 10.337, 9.202], [3.336, 8.828, 8.642], [10.269, 9.352, 7.957], [3.602, 0.778, 8.059], [2.601, 5.063, 0.268]], "O": [[5.731, 5.81, 6.831], [4.322, 8.287, 3.564], [10.694, 6.834, 10.38], [0.382, 7.121, 6.52], [7.014, 1.045, 4.112], [4.629, 0.111, 2.686], [3.662, 5.732, 3.177], [0.996, 7.758, 1.947], [3.943, 2.474, 5.3], [4.211, 4.739, 8.711], [9.544, 9.15, 4.737], [9.967, 8.757, 0.977], [6.415, 6.678, 3.598], [8.083, 11.238, 1.827], [8.521, 4.329, 4.1], [4.621, 8.211, 6.352], [10.931, 2.756, 2.596], [5.359, 7.277, 9.638], [5.414, 6.015, 0.809], [7.675, 7.249, 1.271], [11.074, 4.792, 8.218], [8.124, 8.259, 10.058], [8.393, 5.549, 9.405], [0.492, 0.922, 7.669], [9.143, 2.961, 9.448], [9.3, 0.44, 5.829], [8.418, 4.275, 7.097], [5.403, 4.526, 4.744], [2.227, 3.332, 7.091], [3.923, 11.219, 5.539], [9.105, 10.631, 10.618], [6.415, 4.453, 10.373], [1.345, 0.96, 1.012], [7.925, 2.591, 1.436], [3.434, 10.877, 11.066], [8.032, 6.731, 5.676], [6.299, 10.99, 6.6], [5.632, 0.83, 0.395], [2.101, 6.576, 8.36], [1.421, 9.666, 6.378], [5.999, 9.085, 0.579], [10.395, 0.028, 3.009], [9.566, 5.027, 0.763], [3.609, 8.063, 0.915], [0.855, 9.376, 9.905], [6.631, 1.785, 9.065], [0.099, 4.46, 5.273], [7.478, 9.247, 3.085], [1.881, 10.401, 3.269], [0.181, 3.187, 10.794], [0.904, 1.026, 5.14], [6.237, 3.003, 6.708], [9.91, 6.625, 3.257]], "Sr": [[7.852, 10.919, 8.45], [9.715, 1.497, 0.556], [10.305, 2.795, 6.819], [1.579, 1.146, 9.804], [0.513, 8.241, 4.337], [1.477, 9.774, 0.896], [7.237, 4.683, 1.95], [9.426, 6.791, 7.545]], "Zr": [[10.137, 8.952, 10.01], [0.839, 1.116, 3.136], [10.922, 10.73, 6.576], [5.755, 1.287, 5.637], [8.717, 10.89, 3.929], [7.033, 6.592, 10.56], [8.02, 9.475, 0.838], [4.692, 6.66, 4.945], [4.471, 10.155, 7.45], [1.317, 8.474, 8.071], [4.3, 4.071, 6.754], [3.714, 10.18, 3.854], [2.408, 1.409, 6.507], [10.546, 6.757, 1.215], [1.262, 5.341, 6.862], [8.298, 7.617, 3.929], [4.319, 4.345, 10.733], [4.133, 6.889, 8.016], [1.327, 3.595, 1.133]]}}, "structure_relaxed_by_dft": {"cubic_cell_side_angstrom": 11.258, "positions_angstrom": {"Hf": [[7.395, 3.621, 8.793], [10.185, 4.647, 10.043], [6.567, 1.397, 2.022], [3.625, 1.334, 1.229], [7.267, 4.844, 5.598], [4.408, 9.151, 10.424], [10.51, 4.515, 3.502], [2.488, 6.429, 1.696], [5.523, 7.656, 1.938], [3.933, 3.684, 3.459], [4.949, 0.959, 9.745]], "N": [[0.715, 5.256, 2.185], [3.601, 2.422, 10.741], [3.216, 5.688, 6.046], [5.103, 2.932, 2.085], [2.444, 2.518, 2.671], [5.566, 10.31, 9.179], [3.343, 8.797, 8.64], [10.273, 9.331, 7.936], [3.58, 0.757, 8.065], [2.623, 5.034, 0.297]], "O": [[5.736, 5.81, 6.809], [4.298, 8.282, 3.573], [10.687, 6.816, 10.358], [0.385, 7.118, 6.515], [7.008, 1.059, 4.096], [4.617, 0.117, 2.706], [3.664, 5.744, 3.175], [0.981, 7.763, 1.939], [3.921, 2.471, 5.281], [4.235, 4.72, 8.705], [9.53, 9.14, 4.724], [9.967, 8.769, 0.964], [6.405, 6.677, 3.602], [8.079, 11.224, 1.826], [8.513, 4.332, 4.091], [4.6, 8.193, 6.343], [10.908, 2.758, 2.588], [5.364, 7.252, 9.624], [5.431, 6.028, 0.824], [7.704, 7.253, 1.298], [11.041, 4.787, 8.203], [8.128, 8.241, 10.043], [8.374, 5.534, 9.384], [0.488, 0.916, 7.651], [9.123, 2.947, 9.432], [9.263, 0.447, 5.848], [8.394, 4.264, 7.086], [5.404, 4.505, 4.731], [2.234, 3.326, 7.107], [3.905, 11.219, 5.547], [9.088, 10.633, 10.584], [6.43, 4.447, 10.4], [1.334, 0.964, 1.009], [7.905, 2.588, 1.405], [3.432, 10.855, 11.045], [8.035, 6.73, 5.667], [6.278, 10.963, 6.557], [5.623, 0.797, 0.398], [2.106, 6.555, 8.358], [1.444, 9.657, 6.36], [6.012, 9.039, 0.551], [10.366, 0.039, 3.028], [9.549, 5.013, 0.763], [3.608, 8.058, 0.927], [0.867, 9.357, 9.89], [6.605, 1.791, 9.05], [0.103, 4.458, 5.262], [7.428, 9.241, 3.084], [1.863, 10.396, 3.261], [0.181, 3.181, 10.762], [0.895, 1.037, 5.134], [6.215, 2.994, 6.705], [9.905, 6.611, 3.254]], "Sr": [[7.851, 10.918, 8.398], [9.7, 1.508, 0.544], [10.278, 2.784, 6.801], [1.568, 1.138, 9.782], [0.514, 8.221, 4.327], [1.482, 9.763, 0.894], [7.223, 4.668, 1.957], [9.412, 6.791, 7.538]], "Zr": [[10.125, 8.963, 9.989], [0.828, 1.112, 3.132], [10.906, 10.708, 6.549], [5.739, 1.299, 5.613], [8.679, 10.881, 3.931], [7.027, 6.583, 10.57], [8.016, 9.466, 0.827], [4.686, 6.658, 4.942], [4.456, 10.134, 7.436], [1.319, 8.458, 8.059], [4.29, 4.058, 6.745], [3.689, 10.172, 3.872], [2.394, 1.402, 6.506], [10.522, 6.761, 1.205], [1.262, 5.322, 6.864], [8.288, 7.61, 3.916], [4.336, 4.317, 10.738], [4.132, 6.868, 8.011], [1.326, 3.576, 1.122]]}}, "run_times": ["melt and quench on the learned potential PET-MAD-S 1.6 (with VASP's single points, to correct its pressure), 6 runs (98 to 101 atoms): 4,992 to 8,583 s each on 4 vCPUs (AMD EPYC).", "r²SCAN+rVV10 relaxation in VASP, 6 runs (98 to 101 atoms): 313 to 999 s each on 16 vCPUs (AMD EPYC, Intel Xeon).", "r²SCAN response to a field in VASP, 4 runs (98 to 101 atoms): 2,178 to 3,670 s each on 16 vCPUs (AMD EPYC).", "r²SCAN+rVV10 force constants in VASP, 4 runs (98 to 101 atoms): 553 to 1,281 s each on 16 vCPUs (AMD EPYC, Intel Xeon).", "r²SCAN+rVV10 elastic constants in VASP, 6 runs (98 to 101 atoms): 1,154 to 1,840 s each on 16 vCPUs (AMD EPYC).", "HSE06 levels in VASP, 4 runs (98 to 101 atoms): 305 to 431 s each on 16 vCPUs (AMD EPYC, Intel Xeon).", "r²SCAN optical spectrum in VASP, 4 runs (98 to 101 atoms): 641 to 1,340 s each on 16 vCPUs (AMD EPYC, Intel Xeon)."]}